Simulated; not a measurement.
{"formula": "Fe3Pd13", "space_group": "Amm2", "property": "plasma frequency and Fermi velocity", "method": {"name": "r²SCAN", "program": "The DFT code and BoltzTraP2 26.3.1", "known_error": "In our tests on 28 metals, its plasma frequencies missed the measured ones by 13% in the median and were mostly too high, most of all in the magnets Fe and FeSn, at 1.7 and 2.6 times the measured."}, "notes": ["BoltzTraP2 interpolated the bands from 14896 irreducible k-points. The sums over the Fermi surface are at 300 K, without spin–orbit coupling. The plasma frequency is Drude's, unscreened. All electrons are taken to have one mean free path λ, which isn't calculated. Correlations that make electrons heavier are left out.", "These are the figures of the magnetic order that is given, and can change much with that order.", "The remaining notes are on the crystal's structure and ground state.", "r²SCAN puts the magnetic metals Cr, Fe and Co too low in energy beside many of their compounds, so one that has been made can seem unstable, most of all where that element is among its competing phases.", "r²SCAN can give a metal moments that are too large, or that the real one lacks, and can choose the wrong order."], "values": {"plasma_frequency_eV": 4.91, "rms_fermi_velocity_1e5_m_per_s": 4.68, "resistivity_times_mean_free_path_1e-16_ohm_m2": 12.2, "lowest_plasma_frequency_eV": 4.68, "highest_plasma_frequency_eV": 5.1, "resistivity_times_mean_free_path_along_best_axis_1e-16_ohm_m2": 11.0, "resistivity_times_mean_free_path_along_worst_axis_1e-16_ohm_m2": 13.8, "spin_polarisation_of_current_percent": 51}, "structure": {"cell": {"a": 7.696, "b": 7.646, "c": 7.918}, "sites": [["Fe", "2a", 0, 0, 0], ["Fe", "4c", 0.2609, 0, 0.2768], ["Pd", "2a", 0, 0, 0.5184], ["Pd", "2b", 0.5, 0, 0.0245], ["Pd", "2b", 0.5, 0, 0.5183], ["Pd", "4c", 0.2399, 0, 0.7696], ["Pd", "4d", 0, 0.2255, 0.2617], ["Pd", "4e", 0.5, 0.2477, 0.2713], ["Pd", "8f", 0.2445, 0.2418, 0.0205]], "relaxed_in": "r²SCAN", "starting_structure": "a calculated one from the Alexandria database"}, "ground_state": {"method": "r²SCAN", "program": "dft", "energy_above_hull_meV_per_atom": 17, "magnetic_order": "ferromagnetic"}, "notes_on_the_results": {"notes": ["The plasma frequency is 5.10 eV along c, 4.92 along b and 4.68 along a, with a root mean square of 4.91.", "The resistivity times λ is 11.0 × 10⁻¹⁶ Ω m² along c, 12.1 along b and 13.8 along a, with a harmonic mean of 12.2.", "The mean plasma frequency is 4.26 eV for the majority spin and 2.44 eV for the minority spin, which add in squares. In these sums the two spins have 0.12 and 0.49 states per eV and atom, with root-mean-square velocities of 9.03 and 2.60 × 10⁵ m/s. With one relaxation time, the current's spin polarisation is 51%, in favour of the majority spin."]}, "run_times": {"this_property": ["r²SCAN single point with band energies, 123 runs (16 atoms, 392 k-points, spin-polarised): from 81 s (bands at 60 k-points) to 3.6 min (bands at 245 k-points) on 16 vCPUs, summing to 4.0 h.", "BoltzTraP2, band interpolation and Boltzmann transport, 5 runs (16 atoms): from 15 s (25 bands, 60 irreducible k-points) to 72 s (26 bands, 2,661 irreducible k-points) on 4 vCPUs (Intel Xeon), summing to 2.9 min.", "BoltzTraP2, band interpolation and Boltzmann transport, 2 runs (16 atoms, 26 bands): 3.5 min (7,356 irreducible k-points) and 17 min (14,896 irreducible k-points) on 32 vCPUs (Intel Xeon).", "Together these used 76 vCPU-hours."]}}